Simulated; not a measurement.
{"material": "amorphous SiO₂/largely crystalline HfO₂ with an oxide layer of 75% V and 25% Zr", "family": "dipole layers between amorphous silica and largely crystalline hafnia", "design": {"dopant": "Zr", "codopant": "V", "share": 75}, "added_cations_1e14_per_cm2": {"V": 5.44, "Zr": 1.81}, "method": "Learned potentials made this structure. NEP89 quenched the two films, and PET-MAD relaxed them, and then, with every mass set to 25 u, melted the middle of the stack at 5000 K, held it at 3200 K for 4.5 ps, cooled it to 1400 K in 9 ps and then to 100 K, and relaxed it. r²SCAN at 500 eV (PAW, Γ point, dipole correction) then relaxed it for up to 12 steps, towards 0.12 eV/Å. Atoms tagged 0 stayed where the potentials put them, and those tagged 2 moved as one body. The undoped stacks' and crystalline oxides' values were calculated beforehand in the DFT code, with the same PAW files. A threshold shift is the vacuum step of a blank, which is the same stack with a layer of HfO₂, less this stack's.", "check_against_measurements": "This method missed its check: for six elements, differences between mean shifts were 0.32 V off, where 0.25 was allowed and predicting no change gives 0.44. That supports a large change's direction, and not its size. The other quantities are unchecked. No measured shift was compared for V. No measured shift was compared for Zr.", "limits": "There is no silicon channel, gate metal or fixed charge, and the layer was put at the interface by hand. The potentials have no explicit long-range electrostatics. PET-MAD's energies favour large dipoles more than r²SCAN's do, so it probably exaggerates differences between layers. The slab's free faces can set its gap. The melt's height is fixed by an assumed volume for each oxide, which the added thickness mostly repeats.", "note": "This is one small glass. Its step scatters from glass to glass by 0.6 to 1.2 V, depending on the layer, so only the mean of many is a prediction. A state's shares are as the DFT code divides it among the atoms, and another division would give other shares.", "zero_of_the_shifts": "The blank only adds HfO₂ to HfO₂, which should shift nothing, yet its vacuum step lies 0.26 ± 0.05 V from that of the stack with no layer, for an unknown cause. So the zero of these shifts is unsure by about that much, and those from the blank were mostly more negative than the measured ones. This layer's mean shift is negative from the blank and positive from the stack with no layer, so the calculation doesn't show which way it moves a threshold.", "threshold_shift_of_all_cells_V": {"mean": -0.141, "standard_error": 0.065, "cells": 125, "mean_from_the_stack_with_no_layer": 0.126}, "r2SCAN": {"vacuum_step_hafnia_less_silica_eV": -0.788, "slab_gap_eV": 1.329, "highest_filled_state_shares": {"O": 0.94, "Si": 0.0, "Hf": 0.06, "Zr": 0.0, "V": 0.0}, "lowest_empty_state_shares": {"O": 0.24, "Si": 0.01, "Hf": 0.0, "Zr": 0.0, "V": 0.75}, "threshold_shift_V": -0.55, "largest_force_left_eV_per_angstrom": 0.056, "dopants": {"V": {"effective_coordination_number": 3.86, "oxygen_bond_angstrom": 1.721, "share_of_its_oxygens_on_Si": 0.18, "share_of_its_oxygens_on_Hf": 0.45}, "Zr": {"effective_coordination_number": 5.82, "oxygen_bond_angstrom": 2.086, "share_of_its_oxygens_on_Si": 0.0, "share_of_its_oxygens_on_Hf": 0.64}}, "Si_O_Si_bridges": 46, "oxygens_on_one_Si": 4, "O_O_bonds": 0}, "structure_from_the_learned_potentials": {"cell_angstrom": [10.5, 10.5, 30.0], "elements": "O Si O O O O Si O O O Si O O O Si O O Si O Si O Si O O O Si O Si Si O Si Si O O O O Si O O O O O Si O O O O O Si Si Si Si O O O O O O O O Si O O Si Si Si O O Si O Si O Hf O O O Hf Hf Hf O O O Hf Hf O O O Hf Hf O O Hf O O O O Hf O O Hf Hf Hf O O O O O O Hf O Hf O O O O O Hf O Hf Hf O Hf O Hf O O O O O O Hf O Hf O O O O O Hf Hf O O O O O Zr O V O V O O Zr O O O O V V O O O V O O O O O O V O", "tags": "101011110110010110111010100010111101110000100001001010100100000101101100222222211122122112121111122112221122211121212121212121212211221212111211111111111111111111111111111", "positions_angstrom": [[5.443, 1.299, 12.39], [9.276, 6.598, 8.854], [1.022, 10.368, 10.107], [2.996, 5.014, 5.137], [9.481, 1.586, 10.021], [8.595, 8.315, 11.952], [10.44, 5.178, 12.87], [9.817, 0.229, 12.186], [1.563, 6.036, 6.868], [8.685, 6.272, 10.308], [0.16, 0.979, 10.931], [9.256, 2.443, 7.422], [2.486, 1.594, 8.861], [7.265, 10.09, 13.365], [8.118, 1.306, 7.31], [7.593, 10.429, 10.857], [2.726, 7.904, 11.516], [5.619, 5.34, 8.408], [3.223, 0.086, 11.296], [2.6, 0.247, 9.808], [0.064, 4.45, 14.323], [3.418, 9.474, 7.391], [3.986, 5.88, 12.174], [8.483, 7.932, 8.336], [4.585, 9.387, 13.099], [4.455, 5.193, 5.84], [5.246, 6.572, 5.478], [1.819, 4.564, 6.204], [5.682, 0.05, 13.42], [4.248, 5.209, 7.498], [3.125, 9.311, 12.3], [0.966, 3.804, 10.37], [1.276, 6.127, 12.745], [10.352, 4.32, 11.473], [0.328, 7.123, 8.8], [6.613, 6.479, 11.93], [8.371, 9.878, 12.165], [2.112, 5.035, 10.544], [0.644, 3.569, 8.709], [4.739, 2.2, 7.554], [10.146, 8.079, 6.426], [4.772, 8.794, 6.815], [8.204, 6.766, 11.777], [6.522, 4.073, 7.889], [7.016, 1.912, 6.276], [3.622, 9.763, 8.994], [6.17, 6.789, 7.936], [7.354, 2.563, 11.116], [5.922, 2.996, 6.798], [5.887, 7.631, 6.562], [7.9, 1.36, 10.191], [8.675, 8.676, 6.91], [1.495, 7.207, 19.009], [8.685, 10.321, 6.959], [1.179, 2.283, 11.061], [0.257, 4.085, 6.101], [2.465, 3.141, 6.726], [9.027, 5.965, 12.906], [2.119, 8.528, 7.244], [7.323, 1.287, 8.725], [10.026, 3.853, 7.555], [3.101, 0.407, 6.658], [5.366, 3.873, 5.538], [5.418, 5.44, 11.589], [0.922, 7.451, 7.307], [6.377, 2.621, 12.392], [5.629, 4.021, 12.327], [9.201, 5.213, 7.955], [2.489, 6.248, 11.675], [5.359, 5.269, 9.981], [3.167, 1.871, 7.406], [7.318, 8.254, 6.072], [9.699, 2.38, 23.333], [8.344, 9.383, 24.794], [3.094, 5.879, 24.804], [8.344, 5.879, 24.795], [9.712, 5.878, 23.327], [7.043, 4.127, 24.433], [9.712, 9.381, 23.325], [6.928, 5.924, 20.928], [10.41, 3.409, 16.939], [9.328, 9.392, 21.152], [1.797, 7.629, 24.434], [7.049, 7.63, 24.425], [6.689, 7.724, 19.095], [8.286, 0.643, 22.844], [5.894, 2.382, 24.862], [0.117, 2.532, 19.462], [8.132, 7.718, 20.746], [3.036, 4.122, 22.853], [6.632, 4.058, 19.241], [1.789, 0.631, 24.441], [1.786, 8.548, 15.928], [9.148, 7.143, 18.968], [4.195, 5.882, 21.192], [9.36, 4.168, 19.317], [5.486, 9.352, 19.487], [0.642, 2.38, 24.863], [5.565, 4.127, 23.049], [2.801, 4.106, 20.743], [7.989, 4.117, 20.77], [4.46, 5.88, 23.331], [0.316, 4.127, 23.05], [5.904, 5.885, 24.853], [1.411, 1.031, 18.732], [5.502, 0.771, 14.913], [3.048, 7.632, 22.849], [5.564, 0.634, 23.049], [4.448, 2.381, 23.34], [9.463, 2.327, 21.162], [2.65, 0.551, 20.751], [1.655, 5.879, 21.108], [5.905, 9.378, 24.855], [1.614, 2.302, 20.918], [5.575, 7.631, 23.037], [9.142, 1.081, 18.876], [7.042, 0.632, 24.432], [4.194, 2.368, 21.166], [4.459, 9.381, 23.333], [9.009, 0.188, 17.067], [3.085, 2.382, 24.822], [2.714, 7.641, 20.701], [8.286, 4.121, 22.845], [5.498, 2.411, 19.552], [0.652, 5.883, 24.858], [5.308, 1.978, 17.242], [3.093, 9.383, 24.805], [6.93, 2.336, 21.019], [0.316, 0.634, 23.05], [3.035, 0.643, 22.854], [5.456, 5.786, 19.541], [5.756, 3.852, 15.571], [1.791, 4.127, 24.44], [8.336, 2.382, 24.813], [7.994, 9.065, 16.836], [0.326, 7.63, 23.04], [6.563, 0.579, 19.253], [8.299, 7.632, 22.84], [8.097, 0.575, 20.706], [7.928, 7.184, 17.405], [1.691, 9.371, 20.869], [0.652, 9.377, 24.856], [1.386, 4.15, 19.245], [9.44, 5.942, 21.244], [4.026, 0.753, 19.118], [2.576, 7.255, 17.328], [10.102, 8.538, 14.371], [1.463, 10.276, 17.537], [7.812, 1.746, 16.266], [6.44, 2.227, 15.451], [1.22, 5.78, 16.737], [6.262, 5.908, 17.498], [0.193, 5.788, 19.635], [9.03, 5.774, 16.449], [6.402, 6.576, 15.023], [0.196, 0.271, 15.81], [2.842, 0.69, 16.431], [0.852, 9.424, 14.755], [4.284, 0.589, 17.324], [6.863, 9.348, 20.989], [4.167, 4.142, 19.248], [7.136, 2.526, 13.853], [5.526, 5.606, 15.951], [1.946, 9.65, 13.376], [0.004, 9.51, 17.907], [5.124, 9.637, 17.332], [4.199, 9.359, 21.068], [3.934, 6.214, 16.19], [4.078, 7.373, 19.035], [10.44, 4.811, 16.097], [2.642, 9.281, 18.176]]}, "structure_after_r2SCAN": {"cell_angstrom": [10.5, 10.5, 30.0], "elements": "O Si O O O O Si O O O Si O O O Si O O Si O Si O Si O O O Si O Si Si O Si Si O O O O Si O O O O O Si O O O O O Si Si Si Si O O O O O O O O Si O O Si Si Si O O Si O Si O Hf O O O Hf Hf Hf O O O Hf Hf O O O Hf Hf O O Hf O O O O Hf O O Hf Hf Hf O O O O O O Hf O Hf O O O O O Hf O Hf Hf O Hf O Hf O O O O O O Hf O Hf O O O O O Hf Hf O O O O O Zr O V O V O O Zr O O O O V V O O O V O O O O O O V O", "tags": "101011110110010110111010100010111101110000100001001010100100000101101100222222211122122112121111122112221122211121212121212121212211221212111211111111111111111111111111111", "positions_angstrom": [[5.53, 1.203, 12.335], [9.276, 6.598, 8.854], [1.067, 10.323, 10.096], [2.996, 5.014, 5.137], [9.537, 1.5, 9.952], [8.688, 8.23, 11.867], [10.525, 5.122, 12.776], [9.872, 0.174, 12.145], [1.563, 6.036, 6.868], [8.665, 6.211, 10.279], [0.198, 0.938, 10.904], [9.256, 2.443, 7.422], [2.486, 1.594, 8.861], [7.362, 9.952, 13.292], [8.118, 1.306, 7.31], [7.668, 10.348, 10.796], [2.889, 7.796, 11.356], [5.619, 5.34, 8.408], [3.275, 0.056, 11.279], [2.624, 0.248, 9.809], [0.234, 4.253, 14.122], [3.418, 9.474, 7.391], [4.038, 5.747, 12.194], [8.483, 7.932, 8.336], [4.729, 9.244, 12.932], [4.455, 5.193, 5.84], [5.246, 6.572, 5.478], [1.819, 4.564, 6.204], [5.788, -0.081, 13.319], [4.248, 5.209, 7.498], [3.261, 9.193, 12.172], [1.022, 3.762, 10.329], [1.336, 6.106, 12.634], [10.39, 4.317, 11.36], [0.328, 7.123, 8.8], [6.664, 6.404, 11.968], [8.457, 9.787, 12.093], [2.208, 4.946, 10.489], [0.644, 3.569, 8.709], [4.739, 2.2, 7.554], [10.146, 8.079, 6.426], [4.772, 8.794, 6.815], [8.251, 6.691, 11.77], [6.522, 4.073, 7.889], [7.016, 1.912, 6.276], [3.622, 9.763, 8.994], [6.17, 6.789, 7.936], [7.461, 2.493, 11.12], [5.922, 2.996, 6.798], [5.887, 7.631, 6.562], [7.96, 1.297, 10.17], [8.675, 8.676, 6.91], [1.736, 6.801, 18.802], [8.685, 10.321, 6.959], [1.206, 2.247, 11.046], [0.257, 4.085, 6.101], [2.465, 3.141, 6.726], [9.107, 5.89, 12.875], [2.119, 8.528, 7.244], [7.323, 1.287, 8.725], [10.026, 3.853, 7.555], [3.101, 0.407, 6.658], [5.366, 3.873, 5.538], [5.485, 5.351, 11.604], [0.922, 7.451, 7.307], [6.482, 2.516, 12.397], [5.753, 3.935, 12.335], [9.201, 5.213, 7.955], [2.586, 6.164, 11.603], [5.388, 5.244, 9.987], [3.167, 1.871, 7.406], [7.318, 8.254, 6.072], [9.933, 1.935, 23.143], [8.578, 8.939, 24.603], [3.327, 5.435, 24.613], [8.577, 5.434, 24.605], [9.946, 5.434, 23.136], [7.276, 3.682, 24.242], [9.945, 8.936, 23.134], [7.16, 5.507, 20.752], [10.676, 3.009, 16.692], [9.561, 8.955, 20.953], [2.031, 7.185, 24.243], [7.282, 7.186, 24.234], [6.93, 7.327, 18.889], [8.519, 0.199, 22.653], [6.128, 1.937, 24.671], [0.352, 2.114, 19.291], [8.379, 7.287, 20.543], [3.269, 3.677, 22.662], [6.855, 3.63, 19.084], [2.023, 0.187, 24.25], [1.901, 8.158, 15.76], [9.368, 6.712, 18.766], [4.405, 5.456, 21.013], [9.589, 3.733, 19.119], [5.726, 8.932, 19.293], [0.875, 1.935, 24.672], [5.798, 3.683, 22.858], [3.01, 3.674, 20.556], [8.232, 3.689, 20.584], [4.693, 5.435, 23.14], [0.55, 3.683, 22.86], [6.138, 5.44, 24.663], [1.636, 0.682, 18.428], [5.603, 0.537, 14.842], [3.282, 7.187, 22.659], [5.797, 0.189, 22.858], [4.681, 1.936, 23.15], [9.7, 1.902, 20.982], [2.917, 0.112, 20.589], [1.871, 5.455, 20.9], [6.139, 8.934, 24.664], [1.854, 1.846, 20.71], [5.808, 7.187, 22.846], [9.381, 0.67, 18.715], [7.276, 0.188, 24.242], [4.422, 1.906, 20.978], [4.693, 8.937, 23.142], [9.23, -0.164, 16.91], [3.319, 1.938, 24.631], [2.935, 7.213, 20.515], [8.52, 3.676, 22.654], [5.733, 1.978, 19.38], [0.886, 5.439, 24.667], [5.527, 1.638, 17.091], [3.327, 8.938, 24.614], [7.168, 1.894, 20.829], [0.549, 0.19, 22.859], [3.268, 0.199, 22.664], [5.676, 5.349, 19.409], [5.977, 3.617, 15.502], [2.025, 3.682, 24.249], [8.57, 1.937, 24.622], [8.239, 8.714, 16.704], [0.56, 7.186, 22.85], [6.806, 0.149, 19.045], [8.533, 7.187, 22.649], [8.328, 0.137, 20.527], [8.114, 6.81, 17.182], [1.929, 8.952, 20.671], [0.885, 8.932, 24.666], [1.612, 3.725, 19.058], [9.675, 5.5, 21.041], [4.261, 0.318, 18.902], [2.833, 6.891, 17.14], [10.216, 8.312, 14.181], [1.673, 9.874, 17.329], [8.015, 1.407, 16.154], [6.597, 1.945, 15.456], [1.563, 5.358, 16.541], [6.465, 5.46, 17.408], [0.412, 5.373, 19.416], [9.355, 5.398, 16.372], [6.964, 6.392, 15.174], [0.427, -0.041, 15.683], [3.113, 0.234, 16.178], [1.011, 9.107, 14.619], [4.517, 0.164, 17.104], [7.088, 8.919, 20.792], [4.391, 3.713, 19.09], [7.26, 2.296, 13.816], [5.849, 5.366, 15.821], [2.09, 9.432, 13.268], [0.228, 9.122, 17.742], [5.363, 9.222, 17.102], [4.436, 8.933, 20.874], [4.283, 6.034, 15.922], [4.315, 6.958, 18.849], [10.721, 4.449, 15.926], [2.89, 8.891, 17.958]]}, "run_times": ["melt and quench of 2 cells with the learned potential PET-MAD, 64 runs (171 atoms): 2,370 to 6,006 s each on 4 vCPUs (AMD EPYC, Intel Xeon).", "r²SCAN relaxation, 128 runs (171 atoms): 114 to 1,258 s each on 16 vCPUs (AMD EPYC, Intel Xeon).", "HSE06 single point, 3 runs (171 atoms): 1,173 to 1,382 s each on 16 vCPUs (Intel Xeon)."]}